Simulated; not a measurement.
{"formula": "Sr2PdSnO6", "space_group": "P2_1/c", "property": "spin–orbit splittings at the band edges", "method": {"name": "r²SCAN with spin–orbit coupling", "program": "dft", "known_error": "In our tests on 11 semiconductors with no atom heavier than tellurium, r²SCAN's split-off energies were typically 5% under the measured ones (in Carrier and Wei, arXiv:cond-mat/0403409), while its gaps are usually too narrow, and its spin splittings have had only one test against measurement (Sakano et al., arXiv:1205.3005)."}, "notes": ["The bands, and so the gap, were made self-consistent with spin–orbit coupling, with no atom moved.", "The crystal has an inversion, which with time reversal keeps every level twofold, so no band's spins are split.", "Coordinates of k are in the reciprocal axes of the conventional cell.", "The remaining notes are on the crystal's structure and ground state.", "The gap of an oxide of Zn, Cd, In or tetravalent Sn in r²SCAN is often half the real one."], "structure": {"cell": {"a": 5.669, "b": 5.641, "c": 9.771, "beta": 125.28}, "sites": [["Sr", "4e", 0.2433, 0.0301, 0.7491], ["Pd", "2a", 0, 0, 0], ["Sn", "2d", 0.5, 0, 0.5], ["O", "4e", 0.1774, 0.2188, 0.4631], ["O", "4e", 0.2432, 0.715, 0.4626], ["O", "4e", 0.318, 0.0104, 0.2476]], "relaxed_in": "r²SCAN", "starting_structure": "a calculated one from the Alexandria database"}, "values": {"r²SCAN_gap_without_the_coupling_eV": 0.94, "r²SCAN_gap_with_the_coupling_eV": 0.91, "valence_top_at": "zone-boundary point k = (0.5, 0.5, −0.5)", "conduction_bottom_at": "Γ", "valence_spin_splitting_meV": 0, "valence_spin_splitting_coefficient_α_eV_Å": 0, "conduction_spin_splitting_meV": 0, "conduction_spin_splitting_coefficient_α_eV_Å": 0}, "ground_state": {"method": "r²SCAN", "program": "dft", "energy_above_hull_meV_per_atom": 31, "magnetic_order": "none"}, "notes_on_the_results": {"notes": ["Without the coupling, neither edge is a threefold level that lies clear of the other bands, so no split-off energy is given."]}, "run_times": {"this_property": ["r²SCAN+SOC single point with band energies (20 atoms, 75 k-points, with a search for the band edges over many further k-points): 23 s on 16 vCPUs (AMD EPYC)."]}}